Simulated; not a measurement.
{"formula": "Sc4PdPt5", "space_group": "C2/m", "property": "plasma frequency and Fermi velocity", "method": {"name": "r²SCAN", "program": "The DFT code and BoltzTraP2 26.3.1", "known_error": "In our tests on 28 metals, its plasma frequencies missed the measured ones by 13% in the median and were mostly too high, most of all in the magnets Fe and FeSn, at 1.7 and 2.6 times the measured."}, "notes": ["BoltzTraP2 interpolated the bands from 2507 irreducible k-points. The sums over the Fermi surface are at 300 K, without spin–orbit coupling. The plasma frequency is Drude's, unscreened. All electrons are taken to have one mean free path λ, which isn't calculated. Correlations that make electrons heavier are left out."], "structure": {"cell": {"a": 15.156, "b": 4.383, "c": 5.396, "beta": 99.54}, "sites": [["Sc", "4i", 0.1733, 0, 0.3295], ["Sc", "4i", 0.3886, 0, 0.2095], ["Pd", "2a", 0, 0, 0], ["Pt", "2c", 0, 0, 0.5], ["Pt", "4i", 0.2339, 0, 0.8358], ["Pt", "4i", 0.4318, 0, 0.7277]], "relaxed_in": "r²SCAN", "starting_structure": "a calculated one from the Alexandria database"}, "values": {"plasma_frequency_eV": 3.63, "rms_fermi_velocity_1e5_m_per_s": 4.11, "resistivity_times_mean_free_path_1e-16_ohm_m2": 16.7, "lowest_plasma_frequency_eV": 3.01, "highest_plasma_frequency_eV": 3.91, "resistivity_times_mean_free_path_along_best_axis_1e-16_ohm_m2": 14.6, "resistivity_times_mean_free_path_along_worst_axis_1e-16_ohm_m2": 22.0}, "ground_state": {"method": "r²SCAN", "program": "dft", "energy_above_hull_meV_per_atom": 38, "magnetic_order": "none"}, "notes_on_the_results": {"notes": ["The plasma frequency is 3.91 eV at 14° from a, 3.90 along b and 3.01 at 14° from the normal to the ab plane, with a root mean square of 3.63. On their own k-mesh, these sums have 0.53 states per eV and atom at the Fermi level.", "The resistivity times λ is 14.6 × 10⁻¹⁶ Ω m² along b, 15.1 at 10° from a and 22.0 at 10° from the normal to the ab plane, with a harmonic mean of 16.7."]}, "run_times": {"this_property": ["r²SCAN single point with band energies, 9 runs (10 atoms, 288 k-points): from 9 s (bands at 113 k-points) to 26 s (bands at 320 k-points) on 16 vCPUs (AMD EPYC), summing to 3.3 min.", "BoltzTraP2, band interpolation and Boltzmann transport, 4 runs (10 atoms): from 4 s (6 bands, 113 irreducible k-points) to 34 s (7 bands, 2,507 irreducible k-points) on 4 vCPUs (AMD EPYC), summing to 50 s.", "Together these used 56 vCPU-minutes."]}}